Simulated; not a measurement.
{"formula": "C6H4CdN4S2", "space_group": "P2_1/m", "property": "lattice thermal conductivity", "of": {"temperature_K": 300}, "method": {"name": "the phonons' Boltzmann equation with three-phonon, four-phonon and isotope scattering, and wave-like tunnelling between branches, on forces from r²SCAN+rVV10", "program": "The DFT code, phono3py 4.13 and FourPhonon 1.3, with our own scripts for the force constants", "known_error": "In our tests near 300 K, some in PBEsol, crystals that were too anharmonic for this method or had imaginary modes came out at 0.3 to 4 times the measured value."}, "notes": ["Wavevectors q are in the reciprocal axes of the conventional cell.", "The remaining notes are on the crystal's structure and ground state.", "The gap in r²SCAN+rVV10 is typically 20 to 30% too narrow, by our tests."], "caution": "Some of these results are doubtful; see the notes after them.", "structure": {"cell": {"a": 5.562, "b": 12.391, "c": 6.89, "beta": 104.61}, "sites": [["Cd", "2a", 0, 0, 0], ["C", "2e", 0.1017, 0.25, 0.1157], ["C", "2e", 0.5405, 0.25, 0.3883], ["C", "4f", 0.4214, 0.1548, 0.315], ["C", "4f", 0.4382, 0.0963, 0.8096], ["N", "4f", 0.2019, 0.1548, 0.1788], ["N", "4f", 0.3515, 0.6007, 0.1022], ["H", "2e", 0.718, 0.25, 0.4985], ["H", "2e", 0.9246, 0.25, 0.0045], ["H", "4f", 0.5026, 0.0769, 0.3641], ["S", "4f", 0.1488, 0.0874, 0.6842]], "relaxed_in": "r²SCAN+rVV10", "starting_structure": "a measured one from the Crystallography Open Database"}, "values": {"conductivity_W_per_m_K": null}, "ground_state": {"method": "r²SCAN+rVV10", "program": "dft", "energy_above_hull_meV_per_atom": 255, "magnetic_order": "none"}, "notes_on_the_results": {"notes": ["The conductivity isn't settled, since the calculation gives its phonons a mean width of 30.7% of their frequencies, counting none as over 100%, which is too wide for the method, whose limit is 8%. That width may be the method's error, since the crystal has stiff bonds, with phonons up to 3192 cm⁻¹, and where such bonds swing, as in a molecular ion, this method can overstate four-phonon scattering. Without four-phonon scattering, whose calculated rates are unsure once they are so high, the mean width would be 4.2%. The fitted force constants give no imaginary phonon.", "Much of the heat would pass by tunnelling between modes, which this method overestimates in a crystal of weakly bound layers, chains or molecules. The solution itself came to 0.96 W/(m K), as a mean over directions. That and the figures below may be far off, and count as no values. In our tests, crystals that were too anharmonic mostly came out at 0.4 to 0.9 times their measured conductivities, but CuI at 4 times. The force constants were fitted to the forces in 70 randomly displaced supercells, with Born charges found by perturbation theory with r²SCAN.", "By direction, the solution came to 1.17 W/(m K) along a, 0.95 along b and 0.45 along c, and its principal values are 0.23, 0.95 and 1.71. The lowest lies 23° from c. The lowest isn't settled, since much of it is tunnelling between modes, which this method overestimates across weakly bound layers or chains.", "The heat capacity is 1.57 MJ/(m³ K). In displacements as large as classical thermal motion's, the cubic forces are 14% of the harmonic ones. The strongest bonds set that figure, which says little of a loosely held atom. Over all the modes, most of which carry little heat, the phonons' widths are on average 30.7% of their frequencies, and would be 4.2% without four-phonon scattering. Four-phonon collisions make 70% of the scattering of those that carry the heat.", "Half of the heat is carried by phonons below 36 cm⁻¹, and nine tenths below 137, in a spectrum that reaches 3192 and whose widest gap runs from 2145 to 3175. Half is carried by free paths of over 1.8 nm, in modes that hold 1.1% of the heat capacity. Half is carried by phonons that are faster than 1.5 km/s, and half by those that live longer than 1.2 ps. These medians follow whichever modes still carry the heat, so more scattering can raise them.", "By frequency, in steps of 20 cm⁻¹ from zero, the shares of the heat are 24, 40, 14, 5, 2, 2, 4, 3 and 1%, with 5% above 180. By branch, counted from the lowest at each wavevector, the first 6 carry 14, 19, 20, 10, 14 and 2%, and the other 96 together 21%.", "These are the 8 modes with the largest shares of the heat on this mesh of 147 wavevectors, each with its number of equivalent wavevectors, its frequency, speed and lifetime, and their joint share: branch 5 at q = (0, 1/3, 1/7), ×4, 40 cm⁻¹, 2.9 km/s, 1.6 ps, 5.8%; branch 2 at q = (0, 0, 1/7), ×2, 13 cm⁻¹, 1.8 km/s, 7.0 ps, 4.4%; branch 4 at q = (1/7, 0, 0), ×2, 31 cm⁻¹, 3.1 km/s, 1.7 ps, 3.9%; branch 2 at q = (1/7, 0, 0), ×2, 14 cm⁻¹, 1.5 km/s, 6.0 ps, 3.4%; branch 3 at q = (0, 1/3, 0), ×2, 18 cm⁻¹, 1.9 km/s, 2.6 ps, 2.7%; branch 3 at q = (0, 1/3, 1/7), ×4, 23 cm⁻¹, 1.4 km/s, 2.8 ps, 2.4%; branch 5 at q = (0, 1/3, 2/7), ×4, 43 cm⁻¹, 2.2 km/s, 1.4 ps, 2.1%; branch 1 at q = (1/7, 1/3, 0), ×4, 18 cm⁻¹, 1.6 km/s, 1.8 ps, 2.0%. The modes nearest Γ also stand for the longer waves that the mesh misses, so their shares, and those of the lowest frequencies, depend on the mesh. The four-phonon rates are sampled at random, so the lifetime and share of a mode that is scattered mostly that way can be far off.", "It would be 40% higher without four-phonon scattering, the same with one isotope of each element, and the same by relaxation times, which treat every collision as resisting the flow. Tunnelling between modes gives 90% of it, or 0.87 W/(m K), which is left out of the shares of the heat above. In grains of 100 nm, whose walls scatter every phonon, it is 0.96 W/(m K), or 100% as much. That includes 0.87 W/(m K) of tunnelling, which was calculated again with the walls' scattering added to the modes' widths. Of the heat in those grains, tunnelling aside, half is carried below 36 cm⁻¹ and nine tenths below 137, and the lowest three branches carry 52%. Tunnelling isn't calculated again for the mean values without four-phonon scattering and with one isotope of each element, but is held at 0.87 W/(m K).", "By the fitted force constants, the lowest optical mode at Γ is 15 cm⁻¹, with 51% of its kinetic energy on Cd, 20% on S, 15% on N and 13% on C; and the lowest mode of the waves that double the cell, at q = (0, 1/2, 0), is 10 cm⁻¹, with 42% of its kinetic energy on Cd, 21% on S, 19% on C and 17% on N. Under 40 cm⁻¹ the fit can be off by tens of cm⁻¹, and can hide a weak instability. A mode can be low because its atoms are heavy, so these shares needn't show which atom is held most loosely.", "At 300 K its phonons are strongly damped. Heat then also shifts their frequencies, which is left out, and can change the value by a third or more. The widths and the four-phonon share may be too high, and the conductivity too low, since the crystal has stiff bonds, with phonons up to 3192 cm⁻¹, and where such bonds swing, as in a molecular ion, this method can overstate four-phonon scattering. Hydrogen's zero-point motion is large, and its effect on the force constants is left out. In our test, r²SCAN gave LiH 1.5 times its measured conductivity, and NaH 3 times a pressed pellet's.", "In its harmonic spectrum, by frozen waves, a mode at Γ or on the zone's boundary is too soft, beside the calculation's noise, to be sure of its frequency or that it's real.", "The remaining notes are on the crystal's structure and ground state.", "Its volume ends 5% smaller than in the measured structure from which it began. The calculation leaves out thermal and zero-point expansion."]}, "run_times": {"this_property": ["Drawing of randomly displaced supercells: 4 s on 4 vCPUs (AMD EPYC).", "r²SCAN+rVV10 single point, 74 runs: from 6 s (102 atoms, 4 k-points) to 26 s (170 atoms, 6 k-points) on 16 vCPUs, summing to 15 min.", "r²SCAN DFPT permittivity and Born charges with their ground state (34 atoms, 40 k-points, further k-points of its own for the field's response): 26 s on 16 vCPUs (AMD EPYC).", "phono3py and FourPhonon, phonon Boltzmann transport with three-phonon scattering and randomly sampled four-phonon processes, after a fit of force constants to given forces (34 atoms, 147 three-phonon q-points): 13 min on 16 vCPUs (AMD EPYC).", "Together these used 7.6 vCPU-hours."]}}